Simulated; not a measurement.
{"series": "Capture at the (+2/+1) level of C_i in diamond, alone and with a neighbouring defect", "what_changes": "the neighbour", "about": "These values are gathered from the members' own records, and the series may have further members that aren't given here. A pair of members is compared in the methods that have both. The methods disagree on it if two put it in opposite orders, each by more than any stated margin, and it's otherwise too close to tell if one is within that margin. Signs are counted likewise. A percentage is null where the mean size is within the margin. Agreement between methods doesn't show that they're right.", "quantities": [{"quantity": "the level above the valence band, in eV", "methods_and_checks": ["DFT, in supercells of 120 to 224 sites, with the screened hybrid HSE06, r²SCAN with 1/ε∞ of exact exchange (DD-r²SCAN), the middle-range hybrid HISS and plain r²SCAN. Each has its own band edges and its own curves, along the line between the two charges' minima. A small v is a vacancy. HSE06's levels passed their lab check, missing 55 measured ones, mostly in Si, Ge and GaN, by 0.13 eV on average (10% of the gap), while HISS's and r²SCAN's failed it. HSE06's differences within a host missed by 0.14 eV, nearly their own mean size, its only three in oxides were about 0.4 eV too shallow, and no gate oxide or silicon nitride was checked."], "members": [{"member": "Be_C–C_i", "note": "+1 is never the stable charge if another defect of the same atoms counts at +2 and 0. Its own record has further notes. In Be_C–C_i(+2), Be has left its site. In Be_C–C_i(+1), Be has left its site.", "HSE06": 2.81, "DD-r²SCAN": 2.85, "HISS": 3.17, "r²SCAN": 2.2}, {"member": "Mg_C–C_i", "note": "Its own record has further notes. In Mg_C–C_i(+2), Mg has left its site. In Mg_C–C_i(+1), Mg has left its site.", "HSE06": 2.31, "HISS": 2.67, "r²SCAN": 1.73}, {"member": "Al_C–C_i", "note": "+1 is never the stable charge if another defect of the same atoms counts at +2. Its own record has further notes. In Al_C–C_i(+2), Al has left its site. In Al_C–C_i(+1), Al has left its site.", "HSE06": 1.34, "DD-r²SCAN": 1.55, "HISS": 1.67, "r²SCAN": 0.95}, {"member": "S_C–C_i", "note": "It's outside the gap in r²SCAN.", "HSE06": 0.19, "DD-r²SCAN": 0.2, "HISS": 0.37, "r²SCAN": -0.29}, {"member": "As_C–C_i", "note": "Its own record has further notes. It's outside the gap in r²SCAN.", "HSE06": 0.06, "DD-r²SCAN": 0.07, "HISS": 0.23, "r²SCAN": -0.39}]}, {"quantity": "the mean of the two charges' relaxation energies, in eV", "methods_and_checks": ["DFT, in supercells of 120 to 224 sites, with the screened hybrid HSE06, r²SCAN with 1/ε∞ of exact exchange (DD-r²SCAN), the middle-range hybrid HISS and plain r²SCAN. Each has its own band edges and its own curves, along the line between the two charges' minima. A small v is a vacancy. These missed their lab check: 20 in HSE06, mostly in GaN, were too large by 0.17 eV on average (53% of their mean), as an offset and not a factor, though changes within a host were good to 28%."], "members": [{"member": "Be_C–C_i", "note": "+1 is never the stable charge if another defect of the same atoms counts at +2 and 0. Its own record has further notes. In Be_C–C_i(+2), Be has left its site. In Be_C–C_i(+1), Be has left its site. HSE06's, DD-r²SCAN's, HISS's and r²SCAN's rest on an extended curve.", "HSE06": 1.82, "DD-r²SCAN": 1.87, "HISS": 2.11, "r²SCAN": 1.75}, {"member": "Mg_C–C_i", "note": "Its own record has further notes. In Mg_C–C_i(+2), Mg has left its site. In Mg_C–C_i(+1), Mg has left its site.", "HSE06": 1.42, "DD-r²SCAN": 1.45, "HISS": 1.66, "r²SCAN": 1.25}, {"member": "Al_C–C_i", "note": "+1 is never the stable charge if another defect of the same atoms counts at +2. Its own record has further notes. In Al_C–C_i(+2), Al has left its site. In Al_C–C_i(+1), Al has left its site.", "HSE06": 0.45, "DD-r²SCAN": 0.47, "HISS": 0.51, "r²SCAN": 0.41}, {"member": "S_C–C_i", "HSE06": 0.14, "DD-r²SCAN": 0.14, "HISS": 0.14, "r²SCAN": 0.13}, {"member": "As_C–C_i", "note": "Its own record has further notes.", "HSE06": 0.13, "DD-r²SCAN": 0.13, "HISS": 0.13, "r²SCAN": 0.12}], "agreement": {"margin": 0.03, "all methods": {"on_each_member's_sign": {"agree": 5, "disagree": 0}, "on_each_pair's_order": {"agree": 9, "disagree": 0, "too_close_to_tell": 1}}, "DD-r²SCAN against HSE06": {"on_each_member's_sign": {"agree": 5, "disagree": 0}, "on_each_pair's_order": {"agree": 9, "disagree": 0, "too_close_to_tell": 1}, "mean_difference": 0.02, "mean_absolute_difference_as_percent_of_the_mean_size": 2.5, "mean_absolute_difference_in_changes_between_members_as_percent_of_their_mean_size": 2.8}, "HISS against HSE06": {"on_each_member's_sign": {"agree": 5, "disagree": 0}, "on_each_pair's_order": {"agree": 9, "disagree": 0, "too_close_to_tell": 1}, "mean_difference": 0.118, "mean_absolute_difference_as_percent_of_the_mean_size": 14.9, "mean_absolute_difference_in_changes_between_members_as_percent_of_their_mean_size": 17.6}, "r²SCAN against HSE06": {"on_each_member's_sign": {"agree": 5, "disagree": 0}, "on_each_pair's_order": {"agree": 9, "disagree": 0, "too_close_to_tell": 1}, "mean_difference": -0.06, "mean_absolute_difference_as_percent_of_the_mean_size": 7.6, "mean_absolute_difference_in_changes_between_members_as_percent_of_their_mean_size": 8.2}}}, {"quantity": "the classical barrier to capturing a hole, in eV, where the level is in the gap and the curves give one under 2.5", "methods_and_checks": ["DFT, in supercells of 120 to 224 sites, with the screened hybrid HSE06, r²SCAN with 1/ε∞ of exact exchange (DD-r²SCAN), the middle-range hybrid HISS and plain r²SCAN. Each has its own band edges and its own curves, along the line between the two charges' minima. A small v is a vacancy. These missed their lab check: half of 16 in HSE06 were 0.12 to 2.3 eV where the measured activation energy is under 0.09, so a high one doesn't show that the real capture is slow."], "members": [{"member": "Be_C–C_i", "note": "+1 is never the stable charge if another defect of the same atoms counts at +2 and 0. Its own record has further notes. In Be_C–C_i(+2), Be has left its site. In Be_C–C_i(+1), Be has left its site."}, {"member": "Mg_C–C_i", "note": "Its own record has further notes. In Mg_C–C_i(+2), Mg has left its site. In Mg_C–C_i(+1), Mg has left its site."}, {"member": "Al_C–C_i", "note": "+1 is never the stable charge if another defect of the same atoms counts at +2. Its own record has further notes. In Al_C–C_i(+2), Al has left its site. In Al_C–C_i(+1), Al has left its site."}, {"member": "S_C–C_i", "HSE06": 0.01, "DD-r²SCAN": 0.01}, {"member": "As_C–C_i", "note": "Its own record has further notes.", "HSE06": 0.01, "DD-r²SCAN": 0.01, "HISS": 0.02}]}]}